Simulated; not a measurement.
{"formula": "LaBN2", "space_group": "P-1", "property": "quasiparticle band gap", "method": {"name": "G₀W₀ from r²SCAN with the DFT code's correction for the incomplete basis and the self-energy's off-diagonal terms, without phonons or spin–orbit coupling, but for the values that name the coupling", "program": "The DFT code, with the basis correction and the off-diagonal terms from", "known_error": "In our tests on 3 compounds of La or Th, G₀W₀ from r²SCAN with the basis correction and the off-diagonal terms missed 3 measured band gaps by 0.4 eV on average (by 7% in the median) and by 0.6 at worst, and was always too wide. Spin–orbit coupling was included in those tests."}, "notes": ["For the gap with spin–orbit coupling, each band edge is moved as the coupling moves it in r²SCAN.", "Excitons absorb light below this gap: by some tens of meV in a covalent semiconductor, by up to several tenths of an eV in an oxide, and by 1 to 4 eV where molecular ions or separate groups, such as NO₂⁻ or VO₄³⁻, hold them.", "Coordinates of k are in the reciprocal axes of the conventional cell."], "values": {"band_gap_eV": 3.38, "gap_type": "indirect", "valence_top_at": "near k = (−0.41, 0.09, 0.43)", "conduction_bottom_at": "zone-boundary point k = (0.5, −0.5, 0.5)", "least_direct_gap_eV": 3.54, "least_direct_gap_at": "Γ", "numerical_error_eV": 0.25, "quasiparticle_weight_at_valence_top": 0.77, "quasiparticle_weight_at_conduction_bottom": 0.8, "gap_between_the_same_states_in_r²SCAN_eV": 2.47, "gap_between_the_same_states_with_bare_exchange_eV": 10.6, "band_gap_with_spin_orbit_eV": 3.38, "least_direct_gap_with_spin_orbit_eV": 3.54}, "structure": {"cell": {"a": 6.613, "b": 6.929, "c": 7.817, "alpha": 105.95, "beta": 90.6, "gamma": 115.89}, "sites": [["La", "2i", 0.0332, 0.2826, 0.0782], ["La", "2i", 0.0394, 0.2852, 0.5627], ["La", "2i", 0.4436, 0.1629, 0.7979], ["B", "2i", 0.2342, 0.0809, 0.2744], ["B", "2i", 0.3984, 0.7095, 0.8269], ["B", "2i", 0.3987, 0.7215, 0.5143], ["N", "2i", 0.0125, 0.0169, 0.7516], ["N", "2i", 0.2625, 0.5909, 0.3402], ["N", "2i", 0.2665, 0.5548, 0.9212], ["N", "2i", 0.2723, 0.7149, 0.6709], ["N", "2i", 0.3535, 0.1401, 0.4559], ["N", "2i", 0.356, 0.1314, 0.1218]], "relaxed_in": "r²SCAN", "starting_structure": "a measured one from the Crystallography Open Database"}, "ground_state": {"method": "r²SCAN", "program": "dft", "energy_above_hull_meV_per_atom": 0, "band_gap_eV": 2.47, "magnetic_order": "none"}, "notes_on_the_results": {"notes": ["On 24 k-points, with the screening and the empty bands cut off at 100 eV, G₀W₀'s gap is an unconverged 3.27 eV between the two states that form the edges with the basis correction, but before the bands mix. Extrapolating the mesh, from 8 and 24 points, changes that by 0.00 eV. The DFT code's own correction for the incomplete basis, taken from two further runs on that finer mesh, one without it and one with it and with the program's own choice of bands and screening cutoff, changes it by +0.24 eV. The self-energy's off-diagonal terms, which let the bands mix, are from one more run on that mesh, with more bands, and change the gap by −0.12 eV. An edge lies between the mesh's points, where the correction is interpolated. The numerical error is about ±0.25 eV, mostly from the basis. The basis's share of that error isn't measured for this crystal, but is taken as 40% of the correction, and at least 0.25 eV. That of the mixing is taken as 1% of the gap.", "r²SCAN can mix the empty f levels of La with the d levels, which the off-diagonal terms can undo.", "The weights Z, the gaps between the same states and any remark on the bands' order are for the states before they mix.", "The compact f levels of La converge very slowly with the basis in GW, so where they form a band edge, the gap rests on the DFT code's correction for that basis, and may be off by a few tenths of an eV.", "Spin–orbit coupling changes r²SCAN's gap by under 0.02 eV.", "The quasiparticle equation is linearised, but for the off-diagonal terms' effect, which is the difference between its roots with and without them. The weights Z are from the runs without the basis correction.", "The DFT code gives the quasiparticle levels and their correction for the basis, and our own scripts extrapolate them in k-points and interpolate them onto a denser mesh of k-points.", "The remaining notes are on the crystal's structure and ground state.", "An estimate puts this formula's other structure higher. It rests on a stored DFT result in the DFT code's r²SCAN+rVV10, shifted by a fit to the scale of the DFT code's r²SCAN. Only the shift depends on a structure that a learned potential relaxed."]}, "run_times": {"this_property": ["G₀W₀@r²SCAN quasiparticle energies with their ground state (24 atoms, 8 k-points, 767 bands, 100 eV screening cutoff): 68 s on 4 vCPUs (AMD EPYC).", "G₀W₀@r²SCAN quasiparticle energies with their ground state (24 atoms, 24 k-points, 767 bands, 100 eV screening cutoff): 87 s on 16 vCPUs (AMD EPYC).", "r²SCAN single point with band energies, 2 runs (24 atoms, 48 k-points): 6 s (bands at 12 k-points) and 8 s (bands at 2 k-points) on 16 vCPUs (AMD EPYC).", "G₀W₀@r²SCAN quasiparticle energies without the basis correction, with their ground state (24 atoms, 24 k-points, 767 bands, 100 eV screening cutoff): 12 min on 4 vCPUs (Intel Xeon).", "G₀W₀@r²SCAN quasiparticle energies with the basis correction, with their ground state (24 atoms, 24 k-points, 541 bands, 100 eV screening cutoff): 13 min on 4 vCPUs (Intel Xeon).", "G₀W₀@r²SCAN quasiparticle energies with the basis correction and off-diagonal terms, with their ground state (24 atoms, 24 k-points, 710 bands, 100 eV screening cutoff): 45 min on 4 vCPUs (Intel Xeon).", "r²SCAN+SOC single point with band energies (24 atoms, 48 k-points, with a search for the band edges over many further k-points): 44 s on 16 vCPUs (AMD EPYC).", "Together these used 5.3 vCPU-hours."]}}